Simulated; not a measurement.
{"formula": "AgAuTeSe3", "space_group": "P2_1/m", "property": "band gap", "method": {"name": "HSE06, without phonons or spin–orbit coupling, but for the values that name the coupling", "program": "dft", "known_error": "In our tests on 80 compounds of Cu or Ag, HSE06 missed the measured gap by 0.35 eV on average, and was usually too narrow."}, "notes": ["HSE06's band edges were sought on its k-mesh, at points where the ground state's bands lie at or near their edges, and where its own levels pointed to a narrower gap. So a place that symmetry doesn't fix is usually taken from those bands, and is only rough.", "The change that spin–orbit coupling makes to the gap is from HSE06 made self-consistent with it.", "Coordinates of k are in the reciprocal axes of the conventional cell.", "The remaining notes are on the crystal's structure and ground state.", "r²SCAN+rVV10 puts Cu's and Ag's filled d levels too high, so such a compound's gap is typically 0.6 to 1.1 eV too narrow, and can close."], "values": {"band_gap_eV": 0.23, "gap_type": "indirect", "valence_top_at": "zone-boundary point k = (0.5, 0, −0.5)", "conduction_bottom_at": "Γ", "least_direct_gap_eV": 1.04, "least_direct_gap_at": "near k = (0.44, 0, 0.25)", "band_gap_with_spin_orbit_eV": 0.27, "least_direct_gap_with_spin_orbit_eV": 1.06}, "structure": {"cell": {"a": 4.437, "b": 7.856, "c": 8.646, "beta": 96.69}, "sites": [["Ag", "2e", 0.4893, 0.25, 0.6482], ["Au", "2a", 0, 0, 0], ["Te", "2e", 0.3828, 0.25, 0.9502], ["Se", "2e", 0.3977, 0.25, 0.35], ["Se", "4f", 0.0628, 0.0102, 0.2923]], "relaxed_in": "r²SCAN+rVV10", "starting_structure": "a calculated one, made by putting other elements into a structure from the Materials Project or the Crystallography Open Database and relaxing it with the learned potential PET-OMat"}, "ground_state": {"method": "r²SCAN+rVV10", "program": "dft", "energy_above_hull_meV_per_atom": 36, "band_gap_eV": 0.0, "band_gap_with_spin_orbit_eV": 0.0, "magnetic_order": "none"}, "run_times": {"this_property": ["HSE06 single point with band energies, 3 runs (12 atoms, bands at 7 k-points): from 34 s (20 k-points) to 56 s (54 k-points) on 16 vCPUs (AMD EPYC), summing to 2.3 min.", "HSE06 single point, 3 runs (12 atoms): from 51 s (20 k-points) to 3.4 min (54 k-points) on 16 vCPUs (AMD EPYC), summing to 5.7 min.", "HSE06+SOC single point with band energies (12 atoms, 45 k-points, bands at 2 k-points): 7.0 min on 16 vCPUs (AMD EPYC).", "Together these used 4.0 vCPU-hours."]}}